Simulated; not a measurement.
{"formula": "K4TlMn3Br12", "space_group": "Im-3m", "property": "relaxed structure and formation energy", "method": {"name": "r²SCAN+U+rVV10 (U = 1.7 eV on Mn)", "program": "dft", "known_error": "On oxides and halides with a U in our tests, it missed measured formation enthalpies by 0.03 eV per atom and volumes by 2% on average. Its competing phases and elements may have used any of our builds. Put on one zero, their energies agreed within 0.13 meV per atom in nine of ten, but about one magnetic run in fifty ended in another state."}, "notes": ["A learned potential took the relaxation's first steps, and DFT finished it. No distortion of lower symmetry was looked for, except any that an order of spins or orbitals brings, so the crystal may be unstable against one.", "The values with spin–orbit coupling rest on a further run, with no atom moved and the spins started along c. All the others leave it out.", "The hull is built from a list of measured and predicted phases of these elements, in the same method. Most of those were relaxed by a learned potential and then loosely by DFT, which in a few left the potential's cell as it was.", "The energies of the metals with a U, and of O₂, F₂ and Cl₂, each have a shift that is fitted to measured formation enthalpies.", "A label such as Br1 counts that element's sites, in the structure's order.", "The formation energy is relative to bcc K, hcp Tl, Mn's fitted energy and solid Br₂.", "Our list of phases has no other structure of this formula, so none was compared.", "In our tests on five chlorides and bromides, the gap in r²SCAN with a U was up to 1.5 eV too narrow.", "r²SCAN+U+rVV10 can choose the wrong magnetic order, or give one to a crystal that really has none."], "caution": "Some of these results are doubtful; see the notes after them.", "values": {"formation_energy_eV_per_atom": -1.402, "energy_above_hull_meV_per_atom": 85, "band_gap_eV": 0.2, "density_g_per_cm3": 3.9, "volume_Å3_per_atom": 31.62, "magnetic_order": "antiferromagnetic", "kind_of_order_is_decided_in_this_method": true, "net_moment_μB_per_formula_unit": 0.0, "formation_energy_with_spin_orbit_eV_per_atom": -1.393, "band_gap_with_spin_orbit_eV": 0.19, "dimensions_of_bonding": 3, "is_polar": false, "nearest_neighbours_Å": {"Mn–Br": 2.55, "Tl–Br": 2.86, "K–Br": 3.82}, "neighbours": {"K": "12 Br (6 at 3.82 and 6 at 3.83 Å) [KBr₁₂ cuboctahedron]", "Tl": "6 Br at 2.86 Å [TlBr₆ octahedron]", "Mn": "6 Br (2 at 2.55 and 4 at 2.70 Å) [MnBr₆ octahedron]", "Br1": "2 Mn at 2.70 Å (180° apart) and 4 K at 3.82 Å", "Br2": "1 Mn at 2.55 Å, 1 Tl at 2.86 Å (Mn–Br–Tl 180°) and 4 K at 3.83 Å"}, "lowest_mixture_of_other_formulas": [{"formula": "KMnBr3", "space_group": "Pnma", "share_of_atoms": 0.694, "formation_energy_eV_per_atom": -1.572, "structure_is_from": "the Materials Project"}, {"formula": "K4MnBr6", "space_group": "R-3c", "share_of_atoms": 0.122, "formation_energy_eV_per_atom": -1.795, "structure_is_from": "the Materials Project"}, {"formula": "KTlBr4", "space_group": "Pnna", "share_of_atoms": 0.1, "formation_energy_eV_per_atom": -1.072, "structure_is_from": "the Materials Project"}, {"formula": "Tl2Br3", "space_group": "C2/c", "share_of_atoms": 0.083, "formation_energy_eV_per_atom": -0.826, "structure_is_from": "the Materials Project"}], "energy_above_that_mixture_meV_per_atom": 85}, "structure": {"cell": {"a": 10.815}, "sites": [["K", "8c", 0.25, 0.25, 0.25], ["Tl", "2a", 0, 0, 0], ["Mn", "6b", 0, 0.5, 0.5], ["Br", "12d", 0.25, 0, 0.5], ["Br", "12e", 0.264, 0, 0]], "relaxed_in": "r²SCAN+U+rVV10 (U = 1.7 eV on Mn)", "before_relaxation": {"source": "a calculated one from the Alexandria database", "space_group": "Im-3m", "cell": {"a": 11.008}, "sites": [["K", "8c", 0.25, 0.25, 0.25], ["Tl", "2a", 0, 0, 0], ["Mn", "6b", 0, 0.5, 0.5], ["Br", "12d", 0.25, 0, 0.5], ["Br", "12e", 0.2738, 0, 0]]}}, "notes_on_the_results": {"notes": ["Through its 6 Br, Tl shares corners with 6 Mn. Through its 6 Br, Mn shares corners with 2 Tl and 4 Mn (Mn–Br–Mn 180°). That count leaves out K.", "Occupations of the d shells' natural orbitals, out of 1 for each spin, with U = 1.7 eV on Mn: Mn, majority 1.00 × 3, 0.99, 0.97 and minority 0.13, 0.10, 0.03 × 3.", "The electrons with a U may settle in several states, and this is the lowest that a search found in this cell.", "Whether the band gap is direct is left open, since the calculated cell, of 40 atoms, is nearly 8 copies of a smaller one, whose bands it folds together.", "Spin–orbit coupling changes the gap by at most a third, and on average narrows the direct gaps by under a third of the least one, so the bands are taken not to be inverted by it. Its band edges weren't searched for again with spin–orbit coupling, so its gap with that may be too wide."]}, "run_times": {"relaxation_and_ground_state": ["The learned potential PET-OMat, first guess at the structure, which DFT may not use (20 atoms): 9 s on 4 vCPUs (AMD EPYC).", "r²SCAN+U+rVV10 single point, 7 runs (spin-polarised): from 20 s (20 atoms, 3×3×3 k-mesh, light settings) to 27 s (20 atoms, 32 k-points, light settings) on 4 vCPUs (Intel Xeon), summing to 2.8 min.", "r²SCAN+U+rVV10 single point (40 atoms, 16 k-points, spin-polarised, light settings): 16 s on 16 vCPUs (Intel Xeon).", "r²SCAN+U+rVV10 search for the lowest filling of the orbitals, 2 runs (spin-polarised, light settings): 88 s (40 atoms, 4 k-points) and 1.8 min (20 atoms, 2×2×2 k-mesh) on 4 vCPUs (Intel Xeon).", "r²SCAN+U+rVV10 relaxation, 3 runs (spin-polarised): from 23 s (20 atoms, 6×6×6 k-mesh, 2 steps) to 49 s (40 atoms, 32 k-points, 4 steps) on 16 vCPUs (Intel Xeon), summing to 96 s.", "r²SCAN+U+rVV10 single point with band energies, 4 runs (40 atoms, spin-polarised): from 30 s (3×3×3 k-mesh, bands at 5 k-points) to 55 s (32 k-points, bands at 26 k-points) on 16 vCPUs (Intel Xeon), summing to 2.5 min.", "r²SCAN+U+rVV10+SOC single point with band energies (40 atoms, 3×3×3 k-mesh, bands at 5 k-points): 2.0 min on 16 vCPUs (Intel Xeon).", "Together these used 2.1 vCPU-hours."]}}